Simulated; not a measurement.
{"material": "amorphous Pr₀.₆Sc₀.₄O₁.₅ on 4H-SiC", "family": "amorphous insulators on GaN and silicon carbide", "design": {"channel": "4H-SiC", "host": "Pr", "guest": "Sc", "share": 0.4, "nitrogen": 0}, "what": "one periodic stack of amorphous Pr₀.₆Sc₀.₄O₁.₅ and 4H-SiC(0001), with two interfaces", "formula": "Pr23Sc15C120H24O69Si120", "method": "Quenched from the melt with the learned potential PET-MAD, and partly relaxed in r²SCAN (our DFT code) with the channel's inner planes held. The barriers use this stack's line-up, HSE06 edges for the channel, and dielectric-dependent PBE0 edges for the vibrating glass. The channel is two mirrored halves, whose backs are capped with hydrogen and face each other across a gap.", "check_against_measurements": {"summary": "Barriers for holes were compared with 18 photoemission values from three groups, mostly of simple oxides on GaN. A change of insulator within one group's values was 0.63 eV off, against 1.03 eV for predicting no change, but among the metal oxides alone it was hardly better than predicting no change. Barriers for electrons failed the same check (1.6 eV off, no better than no change), and oxynitrides, the interface's own dipole and the other properties are unchecked.", "properties": {"barrier for holes": {"bar": "missed, with an error in a change of 0.63 eV, where 0.5 was allowed and predicting no change gives 1.03", "least_change_taken_as_resolved": "0.65 eV"}}, "failed": {"barrier for electrons": "an error in a change of 1.63 eV, against a bar of 0.50 and 1.60 for predicting no change"}}, "known_limit": "Against 12 measured cases on GaN and SiC, ten of this method's conduction edges were within about 0.8 eV, as often high as low. MgO's was about 3 eV too low, and that of an oxide of Al and Ti 1.5 eV too high. So a change in the barrier for electrons between insulators was no better than predicting none. Where our DFT code holds a lanthanide's 4f shell in the core, it uses pslibrary's PAW files with an added f projector. That projector was set by agreement with VASP, so a repeat in VASP isn't wholly independent.", "caveats": ["The learned potential treated Pr as La. DFT has Pr with its 4f shell in the core, so the edges leave out any 4f levels.", "By our own rule, a cell is partly crystallised if its cations' strongest Bragg peak is over half a perfect crystal's. Glassy ones have 0.15 to 0.4 of it, and some lie between.", "The hybrid's gaps of these glasses can miss those of real films by about 2 eV either way. Silica's is 9.9 eV against a measured 8.9 (Afanas'ev and Stesmans, 2000), and MgO's barriers on GaN are 2.3 eV for holes and 0.1 for electrons, against a measured 1.2 and 2.8 (Supardan and colleagues, 2019)."], "quench_ps": 13.8, "partly_crystallised": false, "strongest_bragg_peak_of_the_cations": 0.333, "barriers_ev": {"electrons": 0.09, "holes": 2.16}, "r2scan_gap_at_one_k_point_ev": 0.41, "largest_force_left_ev_angstrom": 0.278, "structure_from_learned_potential": {"lattice_angstrom": [[9.228, 5.328, 0.0], [-9.228, 5.328, 0.0], [0.0, 0.0, 47.601]], "sites_fractional": [["Si", 0.9951, 0.4946, 0.5768], ["Si", 0.1667, 0.8363, 0.5758], ["Si", 0.9999, 0.0028, 0.5765], ["Si", 0.1674, 0.3346, 0.5764], ["Si", 0.3297, 0.668, 0.5775], ["Si", 0.3315, 0.1675, 0.5749], ["Si", 0.5063, 0.4995, 0.5757], ["Si", 0.667, 0.8313, 0.5764], ["Si", 0.4943, 0.0035, 0.5761], ["Si", 0.6655, 0.3317, 0.5717], ["Si", 0.8344, 0.6662, 0.5758], ["Si", 0.8285, 0.1634, 0.5759], ["C", 0.1626, 0.6649, 0.5634], ["C", 0.3306, 0.0005, 0.5615], ["C", 0.1656, 0.1685, 0.5623], ["C", 0.3365, 0.5025, 0.5637], ["C", 0.4986, 0.8349, 0.564], ["C", 0.4987, 0.3325, 0.5612], ["C", 0.6684, 0.6667, 0.5622], ["C", 0.8316, 0.9989, 0.5625], ["C", 0.6639, 0.164, 0.5617], ["C", 0.8338, 0.5001, 0.5618], ["C", 0.9995, 0.8346, 0.5628], ["C", 0.9981, 0.3311, 0.5629], ["Si", 0.1659, 0.6662, 0.5235], ["Si", 0.3326, 0.9997, 0.5226], ["Si", 0.1661, 0.1669, 0.523], ["Si", 0.334, 0.5007, 0.5236], ["Si", 0.4996, 0.8335, 0.5237], ["Si", 0.4999, 0.3333, 0.5221], ["Si", 0.667, 0.6669, 0.5229], ["Si", 0.8331, 0.9997, 0.5231], ["Si", 0.6661, 0.166, 0.5224], ["Si", 0.8336, 0.5, 0.5225], ["Si", 0.9999, 0.8337, 0.5232], ["Si", 0.9998, 0.3329, 0.5232], ["C", 0.1667, 0.5, 0.5097], ["C", 0.3333, 0.8333, 0.5097], ["C", 0.1667, 1.0, 0.5097], ["C", 0.3333, 0.3333, 0.5097], ["C", 0.5, 0.6667, 0.5097], ["C", 0.5, 0.1667, 0.5097], ["C", 0.6667, 0.5, 0.5097], ["C", 0.8333, 0.8333, 0.5097], ["C", 0.6667, 1.0, 0.5097], ["C", 0.8333, 0.3333, 0.5097], ["C", 0.0, 0.6667, 0.5097], ["C", 0.0, 0.1667, 0.5097], ["Si", 0.1667, 0.5, 0.4699], ["Si", 0.3333, 0.8333, 0.4699], ["Si", 0.1667, 1.0, 0.4699], ["Si", 0.3333, 0.3333, 0.4699], ["Si", 0.5, 0.6667, 0.4699], ["Si", 0.5, 0.1667, 0.4699], ["Si", 0.6667, 0.5, 0.4699], ["Si", 0.8333, 0.8333, 0.4699], ["Si", 0.6667, 1.0, 0.4699], ["Si", 0.8333, 0.3333, 0.4699], ["Si", 0.0, 0.6667, 0.4699], ["Si", 0.0, 0.1667, 0.4699], ["C", 0.1667, 0.6667, 0.4567], ["C", 0.3333, 0.0, 0.4567], ["C", 0.1667, 0.1667, 0.4567], ["C", 0.3333, 0.5, 0.4567], ["C", 0.5, 0.8333, 0.4567], ["C", 0.5, 0.3333, 0.4567], ["C", 0.6667, 0.6667, 0.4567], ["C", 0.8333, 0.0, 0.4567], ["C", 0.6667, 0.1667, 0.4567], ["C", 0.8333, 0.5, 0.4567], ["C", 0.0, 0.8333, 0.4567], ["C", 0.0, 0.3333, 0.4567], ["Si", 0.1667, 0.6667, 0.417], ["Si", 0.3333, 0.0, 0.417], ["Si", 0.1667, 0.1667, 0.417], ["Si", 0.3333, 0.5, 0.417], ["Si", 0.5, 0.8333, 0.417], ["Si", 0.5, 0.3333, 0.417], ["Si", 0.6667, 0.6667, 0.417], ["Si", 0.8333, 0.0, 0.417], ["Si", 0.6667, 0.1667, 0.417], ["Si", 0.8333, 0.5, 0.417], ["Si", 0.0, 0.8333, 0.417], ["Si", 0.0, 0.3333, 0.417], ["C", 1.0, 0.5, 0.4039], ["C", 0.1667, 0.8333, 0.4039], ["C", 0.0, 0.0, 0.4039], ["C", 0.1667, 0.3333, 0.4039], ["C", 0.3333, 0.6667, 0.4039], ["C", 0.3333, 0.1667, 0.4039], ["C", 0.5, 0.5, 0.4039], ["C", 0.6667, 0.8333, 0.4039], ["C", 0.5, 1.0, 0.4039], ["C", 0.6667, 0.3333, 0.4039], ["C", 0.8333, 0.6667, 0.4039], ["C", 0.8333, 0.1667, 0.4039], ["Si", 1.0, 0.5, 0.3641], ["Si", 0.1667, 0.8333, 0.3641], ["Si", 0.0, 0.0, 0.3641], ["Si", 0.1667, 0.3333, 0.3641], ["Si", 0.3333, 0.6667, 0.3641], ["Si", 0.3333, 0.1667, 0.3641], ["Si", 0.5, 0.5, 0.3641], ["Si", 0.6667, 0.8333, 0.3641], ["Si", 0.5, 1.0, 0.3641], ["Si", 0.6667, 0.3333, 0.3641], ["Si", 0.8333, 0.6667, 0.3641], ["Si", 0.8333, 0.1667, 0.3641], ["C", 0.1667, 0.6667, 0.3509], ["C", 0.3333, 0.0, 0.3509], ["C", 0.1667, 0.1667, 0.3509], ["C", 0.3333, 0.5, 0.3509], ["C", 0.5, 0.8333, 0.3509], ["C", 0.5, 0.3333, 0.3509], ["C", 0.6667, 0.6667, 0.3509], ["C", 0.8333, 0.0, 0.3509], ["C", 0.6667, 0.1667, 0.3509], ["C", 0.8333, 0.5, 0.3509], ["C", 0.0, 0.8333, 0.3509], ["C", 0.0, 0.3333, 0.3509], ["H", 0.1667, 0.6667, 0.3284], ["H", 0.3333, 0.0, 0.3284], ["H", 0.1667, 0.1667, 0.3284], ["H", 0.3333, 0.5, 0.3284], ["H", 0.5, 0.8333, 0.3284], ["H", 0.5, 0.3333, 0.3284], ["H", 0.6667, 0.6667, 0.3284], ["H", 0.8333, 0.0, 0.3284], ["H", 0.6667, 0.1667, 0.3284], ["H", 0.8333, 0.5, 0.3284], ["H", 0.0, 0.8333, 0.3284], ["H", 0.0, 0.3333, 0.3284], ["Si", 0.9998, 0.5052, 0.9997], ["Si", 0.172, 0.8332, 0.9985], ["Si", 0.0106, 0.0019, 0.9992], ["Si", 0.1695, 0.3326, 0.0002], ["Si", 0.3282, 0.6614, 0.9996], ["Si", 0.3376, 0.1707, 0.9998], ["Si", 0.5047, 0.5041, 0.0008], ["Si", 0.6587, 0.8306, 0.0], ["Si", 0.5035, 0.0029, 0.0001], ["Si", 0.6716, 0.3396, 0.9996], ["Si", 0.8365, 0.6738, 0.0003], ["Si", 0.8382, 0.1703, 0.9969], ["C", 0.1672, 0.6677, 0.0133], ["C", 0.3359, 0.0029, 0.0126], ["C", 0.1705, 0.1683, 0.0135], ["C", 0.3355, 0.4995, 0.0132], ["C", 0.4955, 0.8323, 0.0133], ["C", 0.5033, 0.3359, 0.0131], ["C", 0.668, 0.6699, 0.0138], ["C", 0.8358, 1.0, 0.0105], ["C", 0.6721, 0.1708, 0.0121], ["C", 0.8343, 0.5049, 0.0134], ["C", 0.0061, 0.8354, 0.0129], ["C", 0.0022, 0.3356, 0.012], ["Si", 0.1667, 0.6671, 0.0528], ["Si", 0.3335, 0.0003, 0.0525], ["Si", 0.1672, 0.1667, 0.053], ["Si", 0.3336, 0.5, 0.0529], ["Si", 0.4988, 0.8329, 0.0528], ["Si", 0.5005, 0.3336, 0.0529], ["Si", 0.6668, 0.6673, 0.0531], ["Si", 0.8339, 0.0003, 0.0518], ["Si", 0.6682, 0.1676, 0.0523], ["Si", 0.8335, 0.5008, 0.0529], ["Si", 0.0014, 0.8336, 0.0527], ["Si", 0.9999, 0.3334, 0.0522], ["C", 0.1667, 0.5, 0.066], ["C", 0.3333, 0.8333, 0.066], ["C", 0.1667, 1.0, 0.066], ["C", 0.3333, 0.3333, 0.066], ["C", 0.5, 0.6667, 0.066], ["C", 0.5, 0.1667, 0.066], ["C", 0.6667, 0.5, 0.066], ["C", 0.8333, 0.8333, 0.066], ["C", 0.6667, 1.0, 0.066], ["C", 0.8333, 0.3333, 0.066], ["C", 0.0, 0.6667, 0.066], ["C", 0.0, 0.1667, 0.066], ["Si", 0.1667, 0.5, 0.1058], ["Si", 0.3333, 0.8333, 0.1058], ["Si", 0.1667, 1.0, 0.1058], ["Si", 0.3333, 0.3333, 0.1058], ["Si", 0.5, 0.6667, 0.1058], ["Si", 0.5, 0.1667, 0.1058], ["Si", 0.6667, 0.5, 0.1058], ["Si", 0.8333, 0.8333, 0.1058], ["Si", 0.6667, 1.0, 0.1058], ["Si", 0.8333, 0.3333, 0.1058], ["Si", 0.0, 0.6667, 0.1058], ["Si", 0.0, 0.1667, 0.1058], ["C", 0.1667, 0.6667, 0.119], ["C", 0.3333, 0.0, 0.119], ["C", 0.1667, 0.1667, 0.119], ["C", 0.3333, 0.5, 0.119], ["C", 0.5, 0.8333, 0.119], ["C", 0.5, 0.3333, 0.119], ["C", 0.6667, 0.6667, 0.119], ["C", 0.8333, 0.0, 0.119], ["C", 0.6667, 0.1667, 0.119], ["C", 0.8333, 0.5, 0.119], ["C", 0.0, 0.8333, 0.119], ["C", 0.0, 0.3333, 0.119], ["Si", 0.1667, 0.6667, 0.1587], ["Si", 0.3333, 0.0, 0.1587], ["Si", 0.1667, 0.1667, 0.1587], ["Si", 0.3333, 0.5, 0.1587], ["Si", 0.5, 0.8333, 0.1587], ["Si", 0.5, 0.3333, 0.1587], ["Si", 0.6667, 0.6667, 0.1587], ["Si", 0.8333, 0.0, 0.1587], ["Si", 0.6667, 0.1667, 0.1587], ["Si", 0.8333, 0.5, 0.1587], ["Si", 0.0, 0.8333, 0.1587], ["Si", 0.0, 0.3333, 0.1587], ["C", 1.0, 0.5, 0.1718], ["C", 0.1667, 0.8333, 0.1718], ["C", 0.0, 0.0, 0.1718], ["C", 0.1667, 0.3333, 0.1718], ["C", 0.3333, 0.6667, 0.1718], ["C", 0.3333, 0.1667, 0.1718], ["C", 0.5, 0.5, 0.1718], ["C", 0.6667, 0.8333, 0.1718], ["C", 0.5, 1.0, 0.1718], ["C", 0.6667, 0.3333, 0.1718], ["C", 0.8333, 0.6667, 0.1718], ["C", 0.8333, 0.1667, 0.1718], ["Si", 1.0, 0.5, 0.2116], ["Si", 0.1667, 0.8333, 0.2116], ["Si", 0.0, 0.0, 0.2116], ["Si", 0.1667, 0.3333, 0.2116], ["Si", 0.3333, 0.6667, 0.2116], ["Si", 0.3333, 0.1667, 0.2116], ["Si", 0.5, 0.5, 0.2116], ["Si", 0.6667, 0.8333, 0.2116], ["Si", 0.5, 1.0, 0.2116], ["Si", 0.6667, 0.3333, 0.2116], ["Si", 0.8333, 0.6667, 0.2116], ["Si", 0.8333, 0.1667, 0.2116], ["C", 0.1667, 0.6667, 0.2248], ["C", 0.3333, 0.0, 0.2248], ["C", 0.1667, 0.1667, 0.2248], ["C", 0.3333, 0.5, 0.2248], ["C", 0.5, 0.8333, 0.2248], ["C", 0.5, 0.3333, 0.2248], ["C", 0.6667, 0.6667, 0.2248], ["C", 0.8333, 0.0, 0.2248], ["C", 0.6667, 0.1667, 0.2248], ["C", 0.8333, 0.5, 0.2248], ["C", 0.0, 0.8333, 0.2248], ["C", 0.0, 0.3333, 0.2248], ["H", 0.1667, 0.6667, 0.2473], ["H", 0.3333, 0.0, 0.2473], ["H", 0.1667, 0.1667, 0.2473], ["H", 0.3333, 0.5, 0.2473], ["H", 0.5, 0.8333, 0.2473], ["H", 0.5, 0.3333, 0.2473], ["H", 0.6667, 0.6667, 0.2473], ["H", 0.8333, 0.0, 0.2473], ["H", 0.6667, 0.1667, 0.2473], ["H", 0.8333, 0.5, 0.2473], ["H", 0.0, 0.8333, 0.2473], ["H", 0.0, 0.3333, 0.2473], ["O", 0.1774, 0.3264, 0.9656], ["Pr", 0.6137, 0.9549, 0.6423], ["O", 0.4378, 0.848, 0.7615], ["Sc", 0.353, 0.3613, 0.9417], ["O", 0.3388, 0.1745, 0.6085], ["O", 0.6719, 0.9754, 0.9137], ["O", 0.9494, 0.8113, 0.8247], ["Pr", 0.3771, 0.5226, 0.6401], ["O", 0.4851, 0.0199, 0.6101], ["Sc", 0.6534, 0.9601, 0.872], ["O", 0.8436, 0.0201, 0.6605], ["O", 0.8639, 0.3456, 0.905], ["O", 0.8569, 0.5558, 0.7468], ["O", 0.3875, 0.0216, 0.9157], ["Pr", 0.9878, 0.2468, 0.6445], ["O", 0.8856, 0.115, 0.8616], ["O", 0.4905, 0.726, 0.6664], ["O", 0.7354, 0.683, 0.9124], ["Pr", 0.1927, 0.3466, 0.8378], ["Sc", 0.3597, 0.2895, 0.6983], ["O", 0.5142, 0.5059, 0.9656], ["O", 0.2092, 0.8114, 0.8405], ["O", 0.4138, 0.0941, 0.812], ["Pr", 0.0911, 0.6589, 0.6443], ["O", 0.1188, 0.9065, 0.6627], ["O", 0.6319, 0.8173, 0.9659], ["Pr", 0.068, 0.4158, 0.9349], ["O", 0.17, 0.3425, 0.6105], ["O", 0.4362, 0.231, 0.6619], ["Sc", 0.6874, 0.5287, 0.9417], ["O", 0.9772, 0.4811, 0.6111], ["O", 0.8153, 0.9751, 0.7757], ["O", 0.6372, 0.8269, 0.723], ["O", 0.4469, 0.7775, 0.8807], ["O", 0.6254, 0.1445, 0.8657], ["O", 0.7134, 0.2531, 0.6676], ["Sc", 0.6111, 0.1339, 0.8213], ["Sc", 0.1418, 0.9227, 0.7041], ["Pr", 0.4105, 0.7841, 0.7064], ["O", 0.0594, 0.468, 0.6766], ["O", 0.6771, 0.3556, 0.965], ["Sc", 0.6549, 0.9708, 0.7517], ["O", 0.3067, 0.5539, 0.727], ["Pr", 0.4237, 0.0643, 0.7603], ["O", 0.3607, 0.6002, 0.8246], ["O", 0.5138, 0.3693, 0.9142], ["O", 0.803, 0.3421, 0.8248], ["Pr", 0.0527, 0.0894, 0.761], ["Sc", 0.0455, 0.7346, 0.7552], ["O", 0.1681, 0.9497, 0.7752], ["Sc", 0.1414, 0.3872, 0.7093], ["Pr", 0.9879, 0.6031, 0.8312], ["O", 0.511, 0.0063, 0.9659], ["Pr", 0.3259, 0.5936, 0.7755], ["O", 0.7104, 0.8067, 0.8598], ["O", 0.4111, 0.9556, 0.6675], ["O", 0.1182, 0.3283, 0.7891], ["O", 0.8583, 0.5832, 0.6642], ["Pr", 0.672, 0.4005, 0.6352], ["O", 0.3034, 0.4689, 0.9135], ["O", 0.8365, 0.6545, 0.6098], ["Pr", 0.7033, 0.7981, 0.811], ["O", 0.1445, 0.0486, 0.9038], ["Sc", 0.1933, 0.9614, 0.8176], ["O", 0.4086, 0.3788, 0.8571], ["Sc", 0.2181, 0.0045, 0.9405], ["O", 0.5767, 0.0608, 0.7221], ["O", 0.6706, 0.8218, 0.6105], ["O", 0.9987, 0.0079, 0.6104], ["O", 0.3094, 0.6409, 0.9656], ["O", 0.9519, 0.3218, 0.7305], ["Pr", 0.8486, 0.4365, 0.7027], ["O", 0.1679, 0.0997, 0.8414], ["O", 0.1654, 0.7651, 0.7206], ["O", 0.339, 0.1802, 0.9648], ["O", 0.8098, 0.1562, 0.6097], ["O", 0.3357, 0.096, 0.714], ["Sc", 0.3726, 0.7698, 0.8432], ["O", 0.8448, 0.1768, 0.962], ["Pr", 0.3858, 0.1718, 0.8782], ["Sc", 0.3137, 0.0308, 0.6368], ["O", 0.3181, 0.6672, 0.6117], ["O", 0.1871, 0.8379, 0.964], ["O", 0.1828, 0.2328, 0.7256], ["O", 0.6633, 0.1458, 0.7784], ["O", 0.9743, 0.8629, 0.731], ["Pr", 0.8762, 0.8376, 0.644], ["O", 0.0786, 0.6112, 0.7864], ["O", 0.57, 0.9236, 0.8281], ["O", 0.9943, 0.5133, 0.9658], ["O", 0.5678, 0.419, 0.7095], ["O", 0.5269, 0.4903, 0.6096], ["Pr", 0.4194, 0.8178, 0.9336], ["O", 0.0611, 0.4566, 0.8544], ["O", 0.2371, 0.3486, 0.6743], ["O", 0.0353, 0.0022, 0.9649], ["Pr", 0.518, 0.58, 0.8848], ["Sc", 0.521, 0.1385, 0.6888], ["Pr", 0.9659, 0.9449, 0.8681], ["O", 0.8288, 0.6876, 0.9662], ["Pr", 0.6862, 0.6482, 0.7339], ["O", 0.5721, 0.6379, 0.7755], ["Sc", 0.8594, 0.2895, 0.8655], ["Pr", 0.8238, 0.9053, 0.9388], ["O", 0.1758, 0.8491, 0.6101], ["Pr", 0.9064, 0.3518, 0.7765], ["Pr", 0.6551, 0.1836, 0.9313]]}, "structure_after_r2scan": {"lattice_angstrom": [[9.228, 5.328, 0.0], [-9.228, 5.328, 0.0], [0.0, 0.0, 47.601]], "sites_fractional": [["Si", 0.9952, 0.494, 0.5764], ["Si", 0.1659, 0.8334, 0.5757], ["Si", 0.0005, 0.0024, 0.5775], ["Si", 0.1696, 0.3344, 0.5765], ["Si", 0.3281, 0.6659, 0.578], ["Si", 0.3309, 0.164, 0.5762], ["Si", 0.5098, 0.4994, 0.576], ["Si", 0.6658, 0.8314, 0.5774], ["Si", 0.4923, 0.9992, 0.5768], ["Si", 0.6631, 0.3291, 0.565], ["Si", 0.8346, 0.6699, 0.5754], ["Si", 0.8311, 0.1648, 0.5772], ["C", 0.1617, 0.6629, 0.5633], ["C", 0.3308, 0.999, 0.5619], ["C", 0.1665, 0.1673, 0.563], ["C", 0.3386, 0.5022, 0.5642], ["C", 0.4974, 0.833, 0.5644], ["C", 0.497, 0.3301, 0.5612], ["C", 0.6683, 0.6678, 0.5623], ["C", 0.8317, 0.9993, 0.5636], ["C", 0.6643, 0.1625, 0.5624], ["C", 0.8313, 0.4988, 0.5621], ["C", 0.0005, 0.8353, 0.5628], ["C", 0.9991, 0.331, 0.5633], ["Si", 0.1662, 0.6657, 0.5234], ["Si", 0.3322, 0.9991, 0.5229], ["Si", 0.1659, 0.1661, 0.5234], ["Si", 0.3349, 0.5012, 0.5238], ["Si", 0.4989, 0.8328, 0.5239], ["Si", 0.498, 0.3326, 0.5215], ["Si", 0.6669, 0.6678, 0.523], ["Si", 0.8336, 0.9999, 0.5237], ["Si", 0.6661, 0.1644, 0.5219], ["Si", 0.834, 0.5009, 0.5217], ["Si", 0.0001, 0.8346, 0.5232], ["Si", 0.0005, 0.3326, 0.5234], ["C", 0.1667, 0.5, 0.5097], ["C", 0.3333, 0.8333, 0.5097], ["C", 0.1667, 1.0, 0.5097], ["C", 0.3333, 0.3333, 0.5097], ["C", 0.5, 0.6667, 0.5097], ["C", 0.5, 0.1667, 0.5097], ["C", 0.6667, 0.5, 0.5097], ["C", 0.8333, 0.8333, 0.5097], ["C", 0.6667, 1.0, 0.5097], ["C", 0.8333, 0.3333, 0.5097], ["C", 0.0, 0.6667, 0.5097], ["C", 0.0, 0.1667, 0.5097], ["Si", 0.1667, 0.5, 0.4699], ["Si", 0.3333, 0.8333, 0.4699], ["Si", 0.1667, 1.0, 0.4699], ["Si", 0.3333, 0.3333, 0.4699], ["Si", 0.5, 0.6667, 0.4699], ["Si", 0.5, 0.1667, 0.4699], ["Si", 0.6667, 0.5, 0.4699], ["Si", 0.8333, 0.8333, 0.4699], ["Si", 0.6667, 1.0, 0.4699], ["Si", 0.8333, 0.3333, 0.4699], ["Si", 0.0, 0.6667, 0.4699], ["Si", 0.0, 0.1667, 0.4699], ["C", 0.1667, 0.6667, 0.4567], ["C", 0.3333, 0.0, 0.4567], ["C", 0.1667, 0.1667, 0.4567], ["C", 0.3333, 0.5, 0.4567], ["C", 0.5, 0.8333, 0.4567], ["C", 0.5, 0.3333, 0.4567], ["C", 0.6667, 0.6667, 0.4567], ["C", 0.8333, 0.0, 0.4567], ["C", 0.6667, 0.1667, 0.4567], ["C", 0.8333, 0.5, 0.4567], ["C", 0.0, 0.8333, 0.4567], ["C", 0.0, 0.3333, 0.4567], ["Si", 0.1667, 0.6667, 0.417], ["Si", 0.3333, 0.0, 0.417], ["Si", 0.1667, 0.1667, 0.417], ["Si", 0.3333, 0.5, 0.417], ["Si", 0.5, 0.8333, 0.417], ["Si", 0.5, 0.3333, 0.417], ["Si", 0.6667, 0.6667, 0.417], ["Si", 0.8333, 0.0, 0.417], ["Si", 0.6667, 0.1667, 0.417], ["Si", 0.8333, 0.5, 0.417], ["Si", 0.0, 0.8333, 0.417], ["Si", 0.0, 0.3333, 0.417], ["C", 1.0, 0.5, 0.4039], ["C", 0.1667, 0.8333, 0.4039], ["C", 0.0, 0.0, 0.4039], ["C", 0.1667, 0.3333, 0.4039], ["C", 0.3333, 0.6667, 0.4039], ["C", 0.3333, 0.1667, 0.4039], ["C", 0.5, 0.5, 0.4039], ["C", 0.6667, 0.8333, 0.4039], ["C", 0.5, 1.0, 0.4039], ["C", 0.6667, 0.3333, 0.4039], ["C", 0.8333, 0.6667, 0.4039], ["C", 0.8333, 0.1667, 0.4039], ["Si", 1.0, 0.5, 0.3641], ["Si", 0.1667, 0.8333, 0.3641], ["Si", 0.0, 0.0, 0.3641], ["Si", 0.1667, 0.3333, 0.3641], ["Si", 0.3333, 0.6667, 0.3641], ["Si", 0.3333, 0.1667, 0.3641], ["Si", 0.5, 0.5, 0.3641], ["Si", 0.6667, 0.8333, 0.3641], ["Si", 0.5, 1.0, 0.3641], ["Si", 0.6667, 0.3333, 0.3641], ["Si", 0.8333, 0.6667, 0.3641], ["Si", 0.8333, 0.1667, 0.3641], ["C", 0.1667, 0.6667, 0.3509], ["C", 0.3333, 0.0, 0.3509], ["C", 0.1667, 0.1667, 0.3509], ["C", 0.3333, 0.5, 0.3509], ["C", 0.5, 0.8333, 0.3509], ["C", 0.5, 0.3333, 0.3509], ["C", 0.6667, 0.6667, 0.3509], ["C", 0.8333, 0.0, 0.3509], ["C", 0.6667, 0.1667, 0.3509], ["C", 0.8333, 0.5, 0.3509], ["C", 0.0, 0.8333, 0.3509], ["C", 0.0, 0.3333, 0.3509], ["H", 0.1667, 0.6667, 0.3284], ["H", 0.3333, 0.0, 0.3284], ["H", 0.1667, 0.1667, 0.3284], ["H", 0.3333, 0.5, 0.3284], ["H", 0.5, 0.8333, 0.3284], ["H", 0.5, 0.3333, 0.3284], ["H", 0.6667, 0.6667, 0.3284], ["H", 0.8333, 0.0, 0.3284], ["H", 0.6667, 0.1667, 0.3284], ["H", 0.8333, 0.5, 0.3284], ["H", 0.0, 0.8333, 0.3284], ["H", 0.0, 0.3333, 0.3284], ["Si", 0.9992, 0.5048, 0.9998], ["Si", 0.171, 0.832, 0.9991], ["Si", 0.0091, 0.0009, 0.9994], ["Si", 0.1689, 0.3318, 0.0006], ["Si", 0.3275, 0.6609, 0.9997], ["Si", 0.3363, 0.1695, 0.0002], ["Si", 0.504, 0.5028, 0.0011], ["Si", 0.6574, 0.8296, 0.0003], ["Si", 0.5031, 0.0019, 0.0002], ["Si", 0.6705, 0.3376, 0.9998], ["Si", 0.8351, 0.6722, 0.0006], ["Si", 0.8377, 0.1699, 0.9971], ["C", 0.1665, 0.6666, 0.0136], ["C", 0.3356, 0.0022, 0.0127], ["C", 0.1692, 0.1671, 0.0137], ["C", 0.3352, 0.4991, 0.0133], ["C", 0.4949, 0.8317, 0.0135], ["C", 0.5026, 0.3348, 0.0131], ["C", 0.6672, 0.6691, 0.0139], ["C", 0.8349, 0.9993, 0.0105], ["C", 0.6714, 0.1698, 0.0122], ["C", 0.8334, 0.5036, 0.0134], ["C", 0.0048, 0.8342, 0.013], ["C", 0.0018, 0.3352, 0.0121], ["Si", 0.1666, 0.6669, 0.0528], ["Si", 0.3335, 0.0002, 0.0525], ["Si", 0.1669, 0.1664, 0.053], ["Si", 0.3336, 0.4999, 0.0529], ["Si", 0.4985, 0.8326, 0.0528], ["Si", 0.5004, 0.3333, 0.0529], ["Si", 0.6665, 0.667, 0.0531], ["Si", 0.8337, 0.0, 0.0518], ["Si", 0.668, 0.1675, 0.0523], ["Si", 0.8333, 0.5007, 0.0528], ["Si", 0.0011, 0.8333, 0.0526], ["Si", 0.9999, 0.3334, 0.0522], ["C", 0.1667, 0.5, 0.066], ["C", 0.3333, 0.8333, 0.066], ["C", 0.1667, 1.0, 0.066], ["C", 0.3333, 0.3333, 0.066], ["C", 0.5, 0.6667, 0.066], ["C", 0.5, 0.1667, 0.066], ["C", 0.6667, 0.5, 0.066], ["C", 0.8333, 0.8333, 0.066], ["C", 0.6667, 1.0, 0.066], ["C", 0.8333, 0.3333, 0.066], ["C", 0.0, 0.6667, 0.066], ["C", 0.0, 0.1667, 0.066], ["Si", 0.1667, 0.5, 0.1058], ["Si", 0.3333, 0.8333, 0.1058], ["Si", 0.1667, 1.0, 0.1058], ["Si", 0.3333, 0.3333, 0.1058], ["Si", 0.5, 0.6667, 0.1058], ["Si", 0.5, 0.1667, 0.1058], ["Si", 0.6667, 0.5, 0.1058], ["Si", 0.8333, 0.8333, 0.1058], ["Si", 0.6667, 1.0, 0.1058], ["Si", 0.8333, 0.3333, 0.1058], ["Si", 0.0, 0.6667, 0.1058], ["Si", 0.0, 0.1667, 0.1058], ["C", 0.1667, 0.6667, 0.119], ["C", 0.3333, 0.0, 0.119], ["C", 0.1667, 0.1667, 0.119], ["C", 0.3333, 0.5, 0.119], ["C", 0.5, 0.8333, 0.119], ["C", 0.5, 0.3333, 0.119], ["C", 0.6667, 0.6667, 0.119], ["C", 0.8333, 0.0, 0.119], ["C", 0.6667, 0.1667, 0.119], ["C", 0.8333, 0.5, 0.119], ["C", 0.0, 0.8333, 0.119], ["C", 0.0, 0.3333, 0.119], ["Si", 0.1667, 0.6667, 0.1587], ["Si", 0.3333, 0.0, 0.1587], ["Si", 0.1667, 0.1667, 0.1587], ["Si", 0.3333, 0.5, 0.1587], ["Si", 0.5, 0.8333, 0.1587], ["Si", 0.5, 0.3333, 0.1587], ["Si", 0.6667, 0.6667, 0.1587], ["Si", 0.8333, 0.0, 0.1587], ["Si", 0.6667, 0.1667, 0.1587], ["Si", 0.8333, 0.5, 0.1587], ["Si", 0.0, 0.8333, 0.1587], ["Si", 0.0, 0.3333, 0.1587], ["C", 1.0, 0.5, 0.1718], ["C", 0.1667, 0.8333, 0.1718], ["C", 0.0, 0.0, 0.1718], ["C", 0.1667, 0.3333, 0.1718], ["C", 0.3333, 0.6667, 0.1718], ["C", 0.3333, 0.1667, 0.1718], ["C", 0.5, 0.5, 0.1718], ["C", 0.6667, 0.8333, 0.1718], ["C", 0.5, 1.0, 0.1718], ["C", 0.6667, 0.3333, 0.1718], ["C", 0.8333, 0.6667, 0.1718], ["C", 0.8333, 0.1667, 0.1718], ["Si", 1.0, 0.5, 0.2116], ["Si", 0.1667, 0.8333, 0.2116], ["Si", 0.0, 0.0, 0.2116], ["Si", 0.1667, 0.3333, 0.2116], ["Si", 0.3333, 0.6667, 0.2116], ["Si", 0.3333, 0.1667, 0.2116], ["Si", 0.5, 0.5, 0.2116], ["Si", 0.6667, 0.8333, 0.2116], ["Si", 0.5, 1.0, 0.2116], ["Si", 0.6667, 0.3333, 0.2116], ["Si", 0.8333, 0.6667, 0.2116], ["Si", 0.8333, 0.1667, 0.2116], ["C", 0.1667, 0.6667, 0.2248], ["C", 0.3333, 0.0, 0.2248], ["C", 0.1667, 0.1667, 0.2248], ["C", 0.3333, 0.5, 0.2248], ["C", 0.5, 0.8333, 0.2248], ["C", 0.5, 0.3333, 0.2248], ["C", 0.6667, 0.6667, 0.2248], ["C", 0.8333, 0.0, 0.2248], ["C", 0.6667, 0.1667, 0.2248], ["C", 0.8333, 0.5, 0.2248], ["C", 0.0, 0.8333, 0.2248], ["C", 0.0, 0.3333, 0.2248], ["H", 0.1667, 0.6667, 0.2473], ["H", 0.3333, 0.0, 0.2473], ["H", 0.1667, 0.1667, 0.2473], ["H", 0.3333, 0.5, 0.2473], ["H", 0.5, 0.8333, 0.2473], ["H", 0.5, 0.3333, 0.2473], ["H", 0.6667, 0.6667, 0.2473], ["H", 0.8333, 0.0, 0.2473], ["H", 0.6667, 0.1667, 0.2473], ["H", 0.8333, 0.5, 0.2473], ["H", 0.0, 0.8333, 0.2473], ["H", 0.0, 0.3333, 0.2473], ["O", 0.1771, 0.3249, 0.9661], ["Pr", 0.6161, 0.9626, 0.6445], ["O", 0.4468, 0.8254, 0.7625], ["Sc", 0.352, 0.3597, 0.9421], ["O", 0.3449, 0.172, 0.6098], ["O", 0.6742, 0.9694, 0.9137], ["O", 0.9406, 0.7984, 0.8255], ["Pr", 0.3889, 0.5266, 0.6383], ["O", 0.4864, 0.0143, 0.6108], ["Sc", 0.6501, 0.9504, 0.8722], ["O", 0.8422, 0.0146, 0.6618], ["O", 0.8655, 0.334, 0.9048], ["O", 0.8416, 0.5725, 0.7385], ["O", 0.3906, 0.0196, 0.9166], ["Pr", 0.0053, 0.2341, 0.6449], ["O", 0.8836, 0.104, 0.8616], ["O", 0.5046, 0.7272, 0.666], ["O", 0.7329, 0.6786, 0.9123], ["Pr", 0.1925, 0.3328, 0.8378], ["Sc", 0.333, 0.2775, 0.7001], ["O", 0.5142, 0.5022, 0.9659], ["O", 0.2013, 0.7898, 0.839], ["O", 0.4038, 0.076, 0.8124], ["Pr", 0.096, 0.6519, 0.6446], ["O", 0.0995, 0.8678, 0.6605], ["O", 0.629, 0.8151, 0.9661], ["Pr", 0.0641, 0.4086, 0.936], ["O", 0.1769, 0.345, 0.6105], ["O", 0.3345, 0.147, 0.6705], ["Sc", 0.6863, 0.5229, 0.9419], ["O", 0.9646, 0.4795, 0.6106], ["O", 0.8367, 0.999, 0.7755], ["O", 0.6504, 0.8178, 0.7244], ["O", 0.4428, 0.7686, 0.8814], ["O", 0.621, 0.1359, 0.8656], ["O", 0.6734, 0.2375, 0.6658], ["Sc", 0.6054, 0.1236, 0.8211], ["Sc", 0.1736, 0.9224, 0.6999], ["Pr", 0.4244, 0.7784, 0.7071], ["O", 0.0385, 0.4448, 0.6744], ["O", 0.6749, 0.3507, 0.965], ["Sc", 0.6614, 0.9645, 0.751], ["O", 0.3323, 0.537, 0.7264], ["Pr", 0.4101, 0.024, 0.7627], ["O", 0.3557, 0.5871, 0.8251], ["O", 0.5108, 0.3638, 0.9146], ["O", 0.7996, 0.3265, 0.8233], ["Pr", 0.0618, 0.0604, 0.7559], ["Sc", 0.042, 0.7171, 0.7503], ["O", 0.1535, 0.9111, 0.7765], ["Sc", 0.1378, 0.3976, 0.7085], ["Pr", 0.9803, 0.584, 0.8265], ["O", 0.5126, 0.0048, 0.966], ["Pr", 0.3276, 0.5743, 0.776], ["O", 0.7026, 0.7942, 0.859], ["O", 0.3953, 0.9372, 0.6707], ["O", 0.138, 0.3152, 0.7889], ["O", 0.8487, 0.5676, 0.6619], ["Pr", 0.7173, 0.4071, 0.629], ["O", 0.3034, 0.4712, 0.9145], ["O", 0.8392, 0.6585, 0.6091], ["Pr", 0.7102, 0.8012, 0.8103], ["O", 0.1359, 0.0337, 0.9045], ["Sc", 0.182, 0.9424, 0.8185], ["O", 0.4046, 0.3701, 0.858], ["Sc", 0.2174, 0.0006, 0.9413], ["O", 0.5683, 0.044, 0.7219], ["O", 0.666, 0.8219, 0.6115], ["O", 0.0016, 0.0082, 0.6116], ["O", 0.3091, 0.6408, 0.9658], ["O", 0.9573, 0.3499, 0.7314], ["Pr", 0.8259, 0.4173, 0.7014], ["O", 0.1682, 0.0858, 0.8435], ["O", 0.1892, 0.7604, 0.7197], ["O", 0.3365, 0.1783, 0.9651], ["O", 0.8137, 0.1671, 0.6112], ["O", 0.324, 0.0962, 0.7237], ["Sc", 0.3697, 0.7575, 0.8432], ["O", 0.8454, 0.1785, 0.9622], ["Pr", 0.3789, 0.1599, 0.8783], ["Sc", 0.3037, 0.0127, 0.6367], ["O", 0.3098, 0.6597, 0.6124], ["O", 0.1863, 0.8365, 0.9646], ["O", 0.1446, 0.2216, 0.721], ["O", 0.6576, 0.1281, 0.7785], ["O", 0.0092, 0.8695, 0.7263], ["Pr", 0.8699, 0.8282, 0.6444], ["O", 0.057, 0.576, 0.7822], ["O", 0.5687, 0.9146, 0.8281], ["O", 0.9918, 0.5124, 0.9659], ["O", 0.5549, 0.3728, 0.7065], ["O", 0.5376, 0.4831, 0.6096], ["Pr", 0.4254, 0.8163, 0.9339], ["O", 0.0551, 0.4418, 0.8519], ["O", 0.2472, 0.3665, 0.6732], ["O", 0.0329, 0.0005, 0.965], ["Pr", 0.5137, 0.573, 0.885], ["Sc", 0.5008, 0.1373, 0.692], ["Pr", 0.9592, 0.9328, 0.8686], ["O", 0.8245, 0.6843, 0.9663], ["Pr", 0.6421, 0.6034, 0.7332], ["O", 0.5715, 0.6198, 0.7778], ["Sc", 0.8583, 0.2797, 0.8651], ["Pr", 0.8212, 0.8937, 0.9396], ["O", 0.1751, 0.8392, 0.6098], ["Pr", 0.9151, 0.3056, 0.7787], ["Pr", 0.6543, 0.1786, 0.9314]]}, "definitions": "The barrier for holes is the channel's valence edge less the insulator's, and that for electrons is the insulator's conduction edge less the channel's. By our own rule, the glass's valence edge passes over one filled level for every 20 anions, which in oxides usually puts it 0.2 to 0.7 eV under the highest, and with nitrogen can put it further. Its conduction edge passes over up to as many empty levels that are spread over fewer than ten atoms.", "run_times": ["r²SCAN and HSE06 on the channel's crystal in our DFT code (8 atoms): 8 s on 16 vCPUs (Intel Xeon).", "melt, quench and vibrations of the glass with PET-MAD, 6 runs (100 atoms): 1,997 to 2,659 s each on 4 vCPUs (AMD EPYC).", "r²SCAN relaxation of the glass in our DFT code, 6 runs (100 atoms): 139 to 370 s each on 16 vCPUs (AMD EPYC, Intel Xeon).", "levels of the glass in our DFT code, once with HSE06 and twice with dielectric-dependent PBE0, 6 runs (100 atoms): 253 to 613 s each on 16 vCPUs (AMD EPYC, Intel Xeon).", "melt and quench of the insulator on the channel with PET-MAD, 10 runs (275 atoms): 753 to 2,387 s each on 16 vCPUs (AMD EPYC, Intel Xeon).", "r²SCAN relaxation of the stack in our DFT code, 10 runs (371 atoms): 237 to 922 s each on 16 vCPUs (AMD EPYC, Intel Xeon)."]}